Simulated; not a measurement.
{"formula": "Pd5InSe2", "space_group": "I4/mmm", "property": "Bader charges", "method": {"name": "r²SCAN+rVV10, with Bader's analysis of the density", "program": "our DFT code", "known_error": "In our tests on over 100 crystals, our DFT code's and VASP's mean charges of an element differed by 0.01 e in the median, and by about 0.3 e at most, in perchlorates, where our DFT code's match a calculation with all the electrons."}, "notes": ["Sites are numbered by element in the order of the structure's list, and are given only where an element's atoms differ by 0.05 e or more.", "A Bader charge is not an oxidation state: in a salt it's usually smaller, and in an alloy it also counts how the atoms share the space.", "Our own script averages the atoms' charges, and gives any maximum of the density on a bond between two like atoms of a non-metal or metalloid to those atoms.", "Electrons between the atoms, as in an electride, count as an atom's unless the density has a maximum there."], "values": {"mean_charges_e": {"Pd": -0.12, "In": 0.85, "Se": -0.12}, "charges_of_unlike_sites_e": {"Pd1": -0.32, "Pd2": -0.07}, "mean_basin_volumes_Å3": {"Pd": 16.8, "In": 14.4, "Se": 23.2}}, "structure": {"cell": {"a": 3.982, "c": 18.275}, "sites": [["Pd", "2a", 0, 0, 0], ["Pd", "8g", 0, 0.5, 0.1097], ["In", "2b", 0, 0, 0.5], ["Se", "4e", 0, 0, 0.1902]], "relaxed_in": "r²SCAN+rVV10", "starting_structure": "a calculated one from the Alexandria database"}, "ground_state": {"method": "r²SCAN+rVV10", "program": "our DFT code", "energy_above_hull_meV_per_atom": 22, "magnetic_order": "none"}, "run_times": {"this_property": ["Our DFT code, r²SCAN+rVV10 single point with Bader charges (8 atoms, 675 k-points): 26 s on 4 vCPUs (AMD EPYC)."]}}